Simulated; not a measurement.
{"step": "NbBr4* → NbBr3* + Br*", "face": "NbSi₂(10-12)", "about": "Part of a network of reactions for the thermal atomic layer deposition of NbSi2 on itself. The slab was cut from the crystal at rev-vdW-DF2's lattice (a = 4.810, c = 6.607 Å), and is 7.6 Å thick, with its lowest 52% of atoms held and Si outermost. In rev-vdW-DF2 it had the lowest surface energy, by only 1 to 3%, of 24 endings of 6 low-index faces that aren't polar, each in its smallest cell, at chemical potentials midway between those of the film's equilibria with its two neighbouring solids. In rev-vdW-DF2's tests of this slab with Cl, CO and an adatom, a finer k-mesh than the energies' moved an energy of adsorption by up to 0.006 eV (0.5%), a wider cell (where the site was the same) by 0.01 eV (1.0%), and more held layers by 0.03 eV (2.5%), where the percentages are of those energies' mean size.", "method": "Plane-wave PAW DFT in our DFT code. rev-vdW-DF2 made the structures and vibrations, from starts that learned potentials proposed, and r²SCAN+rVV10, optB88-vdW and RPBE are single points on those structures. optB88-vdW is close kin to rev-vdW-DF2, so their agreement shows little, and RPBE has no dispersion, so it binds large fragments too weakly. A star marks what is adsorbed. Each fragment is alone in its cell on a clean face, where a film that grows is crowded and rough. Energies are electronic, with no zero-point energy unless they say so. The slab is Nb27Si60, with its lowest 45 atoms held, in a cell of 1.53 nm² by 25 Å, with a dipole correction. Its k-mesh is 2×2 shifted for structures and 3×3 shifted for energies, which are extrapolated from a Gaussian smearing of 0.2 eV. Each energy had a search for lower electronic states. rev-vdW-DF2's also tested for a magnet, and the other methods have spin only where it found one. Wavenumbers are with the slab held still, so by the reduced mass the stretch of a bond to one of its atoms is too low, by up to about half where that atom is much the lighter. Reactants and products are each at their lowest found, and apart, from runs that aren't among those timed here. Atoms count as bonded within 1.22 times the sum of their covalent radii plus 0.1 Å, and hollows of different stacking aren't told apart.", "search": "The learned potential PET-MAD began 18 scans and 40 guesses with the bonds half made, and refined the lowest, which it also tried at 24 other places. Another learned potential climbed from 32 copies of the lowest tops. DFT tried 4 of the lowest paths, and a lower one may exist. Moves between sites and conformers are taken to be faster than the step. One calculator jumped between all these structures, which is the likely cause of any warning on its trajectory's energy.", "known_errors": ["Against 15 barriers of small molecules on Ru, Rh, Ir and NiAl, derived from measurements (three are those of functionals that match molecular beams, one of them RPBE), the mean absolute error was 0.41 eV (46% of the mean size) in rev-vdW-DF2, 0.50 (55%) in r²SCAN+rVV10, 0.35 (39%) in optB88-vdW and 0.16 (18%) in RPBE. On average rev-vdW-DF2 put the 7 from the gas 0.56 eV (77%) too low, the 5 splittings on the surface 0.29 eV (31%) too low and the 3 recombinations 0.28 eV (22%) too high. In rev-vdW-DF2, 29 differences between them of over 0.2 eV (0.87 on average) were 58% off, and 86% had the right sign. So rev-vdW-DF2 missed our pass mark (0.2 eV and 25%, with differences under 50% off and 85% right in sign). RPBE met it. Trends between faces are barely tested. No measured case had a halogen, a precursor or a large ligand, or was on Mo or a silicide.", "In all 26 whole reactions that were checked against tabulated enthalpies (of metal halides, carbonyls and RuO₄), all four methods put the way from the gaseous precursor to the film too far uphill, by a mean 1.6 to 1.9 eV a molecule (47% to 57% of the mean size). Their spread doesn't show this error, and how it's shared among the steps is unknown.", "A random 162 steps were searched again on PET-MAD alone, about three times as hard and from another seed. In rev-vdW-DF2 its top was over 0.1 eV lower (about 14% of a typical barrier) in 24, and that much higher in 11. Only 10 of the lower ones were converged saddles that lead to the products, and those were at most 0.5 eV lower.", "As a test of the program alone, VASP made r²SCAN+rVV10 single points on the same structures for 1099 steps of smaller fragments without spin. Its barriers differed from our DFT code's by a mean 0.004 eV (0.6% of their mean size), and by at most 0.03."], "outcome": "The top is a saddle that was converged on DFT's forces, with a negative curvature along its mode. DFT relaxations from its two sides gave the structures before and after it. Those could stop at 0.05 eV/Å, so either may be a shelf and no true minimum.", "top_above_the_reactants_eV": {"rev-vdW-DF2": 0.13, "r²SCAN+rVV10": 0.11, "optB88-vdW": 0.14, "RPBE": 0.12, "range": "0.03 eV, 24% of their mean size (0.03 eV without RPBE)"}, "reaction_energy_eV": {"rev-vdW-DF2": -0.6, "r²SCAN+rVV10": -0.83, "optB88-vdW": -0.65, "RPBE": -0.64, "range": "0.23 eV, 34% of their mean size (0.23 eV without RPBE)", "signs": "agree"}, "rates": {"about": "By transition-state theory, at kT/h over the highest in free energy of the top and the two sides, with no tunnelling, diffusion or count of equivalent paths. Where two fragments meet, a constant is per site, and is to be multiplied by both coverages. The adsorbate's atoms vibrate harmonically on a rigid slab, with imaginary modes and those under 50 cm⁻¹ raised to that, which understates the entropy of what is loosely bound.", "°C": [200, 300, 400], "forward": {"rev-vdW-DF2_zero_point_change_to_the_top_eV": -0.01, "rev-vdW-DF2_prefactor_over_the_top_at_300_°C_per_s": "2.8e+12", "log10_rate_constant_per_s": {"rev-vdW-DF2": [11.1, 11.3, 11.5], "r²SCAN+rVV10": [11.3, 11.5, 11.7], "optB88-vdW": [11.1, 11.3, 11.5], "RPBE": [11.3, 11.5, 11.6], "range": [0.2, 0.2, 0.2], "range_without_RPBE": [0.2, 0.2, 0.2]}}, "backward": {"rev-vdW-DF2_zero_point_change_to_the_top_eV": -0.01, "rev-vdW-DF2_prefactor_over_the_top_at_300_°C_per_s": "2.7e+12", "log10_rate_constant_per_s": {"rev-vdW-DF2": [4.7, 6.1, 7.1], "r²SCAN+rVV10": [2.5, 4.3, 5.5], "optB88-vdW": [4.2, 5.7, 6.7], "RPBE": [4.5, 5.9, 6.9], "range": [2.2, 1.8, 1.6], "range_without_RPBE": [2.2, 1.8, 1.6]}}}, "in_rev-vdW-DF2": {"apart": {"NbBr4*": "Nb to 2 Nb and 5 Si; Br to 1 Si (×2); Br to 1 Nb (×2)", "NbBr3*": "Nb to 2 Nb and 4 Si; Br to 1 Nb (×2)", "Br*": "Br to 1 Nb and 1 Si"}, "along_the_path": {"before": {"eV_against_the_top_on_the_structures_mesh": -0.14, "parting_Nb1–Br4_Å": 2.76, "bonded": "Nb to 2 Nb and 5 Si; Br to 1 Si (×2); Br to 1 Nb (×2)"}, "top": {"eV_against_the_top_on_the_structures_mesh": 0.0, "parting_Nb1–Br4_Å": 3.33, "bonded": "Nb to 2 Nb and 5 Si; Br to 1 Si (×2); Br to 1 Nb (×2)"}, "after": {"eV_against_the_top_on_the_structures_mesh": -0.45, "parting_Nb1–Br4_Å": 4.29, "bonded": "Nb to 2 Nb and 5 Si; Br to 1 Si (×2); Br to 1 Nb and 1 Si; Br to 1 Nb"}}, "at_the_top": {"bonds_to_the_slab_Å": {"Nb1–Si(s)": [2.54, 2.55, 2.73, 2.76, 2.92], "Nb1–Nb(s)": [3.1, 3.21], "Br2–Si(s)": [2.43], "Br3–Si(s)": [2.4], "Br4–Nb(s)": [2.68], "Br5–Nb(s)": [2.79]}, "own_bonds_Å": {"Nb1–Br2": 2.84, "Nb1–Br3": 2.94, "Nb1–Br5": 2.74}, "bader_charge_e": -1.05, "bader_charges_e": {"Nb1": 1.07, "Br2": -0.55, "Br3": -0.56, "Br4": -0.52, "Br5": -0.5}, "work_function_eV": {"clean": 4.98, "with_it": 5.12}, "d_band_centre_of_the_bonded_atoms_when_clean_eV": 0.64, "largest_move_of_a_slab_atom_Å": 0.33, "wavenumbers_cm-1": "71i 38 47 54 68 84 89 97 113 140 147 149 162 193 209", "structure_Å": "Nb1 0.00 0.00 0.94; Br2 0.09 -2.49 2.31; Br3 2.53 0.24 2.41; Br4 -3.04 -0.91 1.97; Br5 -0.09 2.52 2.01; Si(s) -0.19 0.00 -1.59; Nb(s) 0.62 2.56 -0.69; Nb(s) -2.60 -0.98 -0.68; Si(s) 1.65 -1.46 -0.66; Si(s) 2.48 0.85 0.09; Si(s) -0.71 -2.67 0.02; Si(s) -1.84 1.44 -0.06"}}, "doubts": ["Some of these results are doubtful; see the notes after them."], "notes_on_the_results": {"doubts": ["NbBr3* moves distant atoms of the slab by up to 0.9 Å, so its energy may include a change of the face itself."]}, "run_times": ["a search for a fragment's poses with the learned potential PET-MAD (92 atoms): 575 s on 16 vCPUs (AMD EPYC).", "a search for a step's saddles with the learned potential PET-MAD (92 atoms): 811 s on 16 vCPUs (Intel Xeon).", "rev-vdW-DF2 search for a saddle and its ends in our DFT code, with the learned potential PET-MAD choosing the steps, 2 runs (92 atoms): 799 to 1,033 s each on 16 vCPUs (AMD EPYC, Intel Xeon).", "rev-vdW-DF2 relaxation of a slab in our DFT code (87 atoms): 33 s on 16 vCPUs (AMD EPYC).", "rev-vdW-DF2 single point on a slab in our DFT code, with a search for lower electronic states, 3 runs (87 to 92 atoms): 16 to 530 s each on 16 vCPUs (AMD EPYC, Intel Xeon).", "r²SCAN+rVV10 single point on a slab in our DFT code, with a search for lower electronic states, 2 runs (87 to 92 atoms): 89 to 134 s each on 16 vCPUs (AMD EPYC).", "optB88-vdW single point on a slab in our DFT code, with a search for lower electronic states, 2 runs (87 to 92 atoms): 48 to 163 s each on 16 vCPUs (AMD EPYC, Intel Xeon).", "RPBE single point on a slab in our DFT code, with a search for lower electronic states, 2 runs (87 to 92 atoms): 24 to 42 s each on 16 vCPUs (AMD EPYC).", "searches for saddles and their ends with a learned potential, and not DFT (92 atoms): 21 s on one shared H100.", "rev-vdW-DF2 force constants of an adsorbate by finite differences in our DFT code (92 atoms): 322 s on 16 vCPUs (AMD EPYC)."]}